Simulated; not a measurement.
{"formula": "HoMoB4", "space_group": "Pbam", "property": "point defect", "of": {"defect": "interstitial H"}, "method": {"name": "r²SCAN supercell at one k-point, searched from several starting structures in PBEsol, corrected for its size, and set against HSE06's band edges", "program": "VASP 6.6.1, with our DFT code for the band edges and the permittivity, and pydefect 0.10.1 for the correction", "known_error": "Hydrogen's levels were 0.07 eV from measured ones on average in eight semiconductors; formation energies were 0.5 eV off for Schottky and Frenkel pairs, nearly all in halides, and a like calculation of neutral oxygen vacancies was 0.8 eV off."}, "notes": ["H₂ is taken as no richer than at 1000 K and 1 bar, and all else is at 0 K.", "Only its likeliest places were calculated, so a lower one may have been missed. Only the nearest neighbours are listed, so longer bonds may be left out.", "The remaining notes are on the crystal's structure and ground state.", "Ho is calculated as trivalent, with its 4f electrons held in the core, so their moment and levels are left out. Its PAW file is pslibrary's, regenerated with an added f projector that was set by agreement with VASP.", "In an intermetallic compound, boride, carbide or silicide of a transition metal, the gap in r²SCAN can be too wide as well as too narrow."], "caution": "Some of these results are doubtful; see the notes after them.", "structure": {"cell": {"a": 6.003, "b": 11.597, "c": 3.609}, "sites": [["Ho", "4g", 0.1274, 0.1494, 0], ["Mo", "4g", 0.129, 0.4168, 0], ["B", "4h", 0.0238, 0.6937, 0.5], ["B", "4h", 0.1142, 0.5476, 0.5], ["B", "4h", 0.1333, 0.9682, 0.5], ["B", "4h", 0.2132, 0.8139, 0.5]], "relaxed_in": "r²SCAN", "starting_structure": "a calculated one from the Materials Project"}, "values": {"host_band_gap_eV": 0.51, "stable_charges": [1, 0], "transition_levels": [{"charges": "+1/0", "above_valence_band_eV": 0.5, "below_conduction_band_eV": 0.01, "kind": "shallow donor"}], "formation_energy_with_fermi_level_at_valence_band_top_eV": {"+1": 1.3, "0": 1.8}, "formation_energy_with_fermi_level_in_mid_gap_eV": 1.56, "growth_for_these_energies": {"favours_the_defect": "most", "chemical_potentials_from_elements_at_0_K_eV": {"H": -0.71}, "in_equilibrium_with": ["H₂ gas at 1000 K and 1 bar"]}}, "ground_state": {"method": "r²SCAN", "program": "our DFT code", "energy_above_hull_meV_per_atom": 0, "magnetic_order_without_4f_moments": "none"}, "notes_on_the_results": {"notes": ["Charges from +1 to −1 were calculated, in a supercell of 96 atoms whose images lie 9.4 Å apart. There, at one mean-value k-point, away from Γ, VASP relaxed ten defect structures with PBEsol, and then, with r²SCAN, the best at each charge that the defect held. A relaxation stops, often at its first step in the second functional, once it is predicted to gain under 4 meV more in the first or 8 meV in the second, and that gain is counted. One that runs out of steps may have up to 50 meV left. The size correction (after Kumagai and Oba) uses a static permittivity of 29 to 35 by axis, from our DFT code's perturbation theory with r²SCAN. That functional gives this crystal a direct gap of only 0.46 eV, so the permittivity is a rough one, from a coarse k-mesh that avoids the points of high symmetry.", "Aligned by the mean electrostatic potential, HSE06's valence-band top lies 0.24 eV below r²SCAN's, and its conduction-band bottom 0.04 eV below r²SCAN's, whose gap is 0.31 eV with the supercell's settings. The 4f electrons of Ho are held in the core, so any band edge, level or trapping that they would bring is left out. Unless it is said below, a deep level stays put while those edges move, so its depth changes by that edge's shift.", "The level (+1/0) is shallow: no deeper state of its electron was found by a search that began in PBEsol, and a hydrogen-like model with a calculated band mass of 0.49 free-electron masses binds it by under 0.01 eV.", "At a charge of +1, it has 1 Mo at 1.69 Å and 2 B at 1.84 to 1.88 Å."]}, "run_times": {"this_property": ["Our DFT code, r²SCAN single point (24 atoms, 32 k-points): 18 s on 4 vCPUs (Intel Xeon).", "Our DFT code, HSE06 single point with band energies (24 atoms, 64 k-points, bands at 6 k-points): 5.6 min on 16 vCPUs (Intel Xeon).", "Our DFT code, r²SCAN single point with band energies (24 atoms, 72 k-points, bands at 4 k-points): 20 s on 4 vCPUs (Intel Xeon).", "Our DFT code, r²SCAN DFPT permittivity and Born charges with their ground state (24 atoms, 30 k-points): 70 s on 16 vCPUs (AMD EPYC).", "Our DFT code, r²SCAN DFPT Γ-point phonons with their ground state (24 atoms, 30 k-points): 23 min on 16 vCPUs (Intel Xeon).", "pydefect, finite-size charge corrections, 10 runs: 2 to 3 s each on 4 vCPUs (AMD EPYC), summing to 21 s.", "Its runs, timed or not, include those on the perfect crystal, and any on an element, but not those behind its hull of competing phases."]}}